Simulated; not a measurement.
{"formula": "SrAg2O4", "space_group": "I4_1/a", "property": "elastic stiffness", "method": {"name": "r²SCAN, from the stresses under strains of about 1% with the atoms relaxed, at 0 K", "program": "dft", "known_error": "In our tests of r²SCAN on semiconductors and insulators without moments, the bulk modulus was typically 6% from the measured one (167 crystals), and the shear modulus 4%, mostly too high (57)."}, "notes": ["The constants are the independent ones, in Voigt's notation, with x along a and y in the plane of a and b.", "The first three moduli are a polycrystal's, as Hill's means of Reuss's and Voigt's bounds, and they give the sound speeds and the Debye temperature. The hydrostatic bulk modulus is a single crystal's, in the limit of zero pressure. The minimum conductivity is Cahill's estimate of what vibrations alone would carry in the same solid fully disordered, at high temperature, and isn't the crystal's.", "An elastically stable crystal can still have unstable vibrations.", "The remaining notes are on the crystal's structure and ground state.", "In our tests on oxides and fluorides of Cu or Ag that is beyond divalent, the gap in r²SCAN was typically 45 to 65% narrower than HSE06's, which may itself be too wide."], "structure": {"origin_choice": 2, "cell": {"a": 6.143, "c": 10.2}, "sites": [["Ag", "8c", 0, 0, 0], ["Sr", "4b", 0, 0.25, 0.625], ["O", "16f", 0.1436, 0.0315, 0.8248]], "relaxed_in": "r²SCAN", "starting_structure": "a calculated one from the Open Quantum Materials Database"}, "values": {"bulk_modulus_GPa": 104, "shear_modulus_GPa": 41.6, "young_modulus_GPa": 110, "poisson_ratio": 0.32, "elastically_stable": true, "elastic_constants_GPa": {"C11": 141, "C12": 60.8, "C13": 79.1, "C33": 264, "C44": 43.0, "C66": 33.5, "C16": 17.1}, "density_g_per_cm3": 6.34, "hydrostatic_bulk_modulus_GPa": 98.6, "bulk_modulus_bounds_GPa": [98.6, 109], "shear_modulus_bounds_GPa": [37.6, 45.7], "universal_anisotropy_index": 1.2, "bulk_over_shear_modulus": 2.5, "young_moduli_along_x_y_z_GPa": [89.1, 89.1, 202], "linear_compressibilities_along_x_y_z_per_TPa": [4.54, 4.54, 1.07], "longitudinal_sound_speed_km_per_s": 5.01, "transverse_sound_speed_km_per_s": 2.56, "mean_sound_speed_km_per_s": 2.87, "debye_temperature_K": 357, "minimum_lattice_thermal_conductivity_W_per_m_K": 0.98}, "ground_state": {"method": "r²SCAN", "program": "dft", "energy_above_hull_meV_per_atom": 0, "magnetic_order": "none"}, "run_times": {"this_property": ["r²SCAN relaxation in a fixed cell for the elastic constants, 5 runs (14 atoms, 5×5×5 k-mesh): from 7 s (1 step) to 26 s (4 steps) on 16 vCPUs (AMD EPYC), summing to 81 s."]}}